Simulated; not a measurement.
{"material": "amorphous Hf₀.₆Al₀.₄O₁.₈ on GaN", "family": "amorphous insulators on GaN and silicon carbide", "design": {"channel": "GaN", "host": "Hf", "guest": "Al", "share": 0.4, "nitrogen": 0}, "what": "one cell of amorphous Hf₀.₆Al₀.₄O₁.₈", "formula": "Al16Hf24O72", "method": "Quenched from the melt with the learned potential PET-MAD, which also gave the vibrations, and relaxed with its cell in r²SCAN (our DFT code). The gap with vibrations is from one snapshot, so its difference from the gap at rest is noisy. A gap is at Γ. It passes over one filled level for every 20 anions, and up to as many empty ones that are spread over fewer than ten atoms. The optical permittivity is from r²SCAN in VASP.", "check_against_measurements": {"summary": "Barriers for holes were compared with 18 photoemission values from three groups, mostly of simple oxides on GaN. A change of insulator within one group's values was 0.63 eV off, against 1.03 eV for predicting no change, but among the metal oxides alone it was hardly better than predicting no change. Barriers for electrons failed the same check (1.6 eV off, no better than no change), and oxynitrides, the interface's own dipole and the other properties are unchecked.", "properties": {"barrier for holes": {"bar": "missed, with an error in a change of 0.63 eV, where 0.5 was allowed and predicting no change gives 1.03", "least_change_taken_as_resolved": "0.65 eV"}}, "failed": {"barrier for electrons": "an error in a change of 1.63 eV, against a bar of 0.50 and 1.60 for predicting no change"}}, "known_limit": "Against 12 measured cases on GaN and SiC, ten of this method's conduction edges were within about 0.8 eV, as often high as low. MgO's was about 3 eV too low, and that of an oxide of Al and Ti 1.5 eV too high. So a change in the barrier for electrons between insulators was no better than predicting none.", "caveats": ["By our own rule, a cell is partly crystallised if its cations' strongest Bragg peak is over half a perfect crystal's. Glassy ones have 0.15 to 0.4 of it, and some lie between.", "The hybrid's gaps of these glasses can miss those of real films by about 2 eV either way. Silica's is 9.9 eV against a measured 8.9 (Afanas'ev and Stesmans, 2000), and MgO's barriers on GaN are 2.3 eV for holes and 0.1 for electrons, against a measured 1.2 and 2.8 (Supardan and colleagues, 2019)."], "quench_ps": 13.8, "partly_crystallised": false, "density_g_cm3": 6.801, "optical_permittivity_zz": 3.434, "gap_ev": {"r2scan": 4.481, "hse06": 5.601, "dielectric_dependent_pbe0": 6.763, "dielectric_dependent_pbe0_with_vibrations": 6.366}, "cations": {"Al": {"anions_around": 4.5, "median_bond_angstrom": 1.811}, "Hf": {"anions_around": 6.375, "median_bond_angstrom": 2.112}}, "largest_force_left_ev_angstrom": 0.029, "structure_from_learned_potential": {"lattice_angstrom": [[11.352, 0.0, 0.0], [0.0, 11.352, 0.0], [0.0, 0.0, 11.352]], "sites_fractional": [["O", 0.2183, 0.1777, 0.6095], ["O", 0.8894, 0.265, 0.6907], ["O", 0.4247, 0.6225, 0.8361], ["O", 0.7639, 0.8649, 0.9996], ["Hf", 0.9688, 0.4248, 0.6942], ["Hf", 0.7665, 0.3808, 0.2925], ["Al", 0.4238, 0.8182, 0.0874], ["Hf", 0.7494, 0.505, 0.9606], ["O", 0.6506, 0.2658, 0.2433], ["O", 0.3419, 0.4888, 0.5301], ["O", 0.7884, 0.8398, 0.2544], ["Hf", 0.5047, 0.7701, 0.8096], ["O", 0.4137, 0.4052, 0.1955], ["O", 0.5492, 0.1715, 0.7437], ["O", 0.3092, 0.9199, 0.0647], ["Hf", 0.2452, 0.3915, 0.1693], ["Al", 0.77, 0.785, 0.8572], ["O", 0.7863, 0.0749, 0.7101], ["O", 0.2101, 0.72, 0.9206], ["Al", 0.2157, 0.4185, 0.8376], ["O", 0.4318, 0.6204, 0.3066], ["Al", 0.9351, 0.8317, 0.2976], ["O", 0.536, 0.0708, 0.3506], ["Hf", 0.5759, 0.3009, 0.8786], ["O", 0.4899, 0.099, 0.09], ["O", 0.755, 0.3377, 0.8906], ["Hf", 0.2957, 0.6264, 0.4238], ["O", 0.8123, 0.5031, 0.7523], ["O", 0.5698, 0.434, 0.7521], ["O", 0.0707, 0.8049, 0.602], ["O", 0.24, 0.2325, 0.1065], ["O", 0.1526, 0.0509, 0.9783], ["O", 0.0187, 0.6029, 0.6766], ["Al", 0.0067, 0.0737, 0.0193], ["O", 0.6542, 0.9041, 0.8152], ["O", 0.5186, 0.8463, 0.2028], ["O", 0.6497, 0.5039, 0.2878], ["O", 0.4213, 0.2593, 0.5258], ["O", 0.0626, 0.4049, 0.1775], ["Hf", 0.5263, 0.5303, 0.1653], ["Hf", 0.0661, 0.5908, 0.2589], ["Hf", 0.3737, 0.1764, 0.7231], ["O", 0.9625, 0.0263, 0.1553], ["Hf", 0.8418, 0.1555, 0.5444], ["O", 0.9356, 0.755, 0.4324], ["O", 0.2332, 0.5466, 0.7519], ["O", 0.6754, 0.6226, 0.0894], ["O", 0.3235, 0.837, 0.7563], ["Hf", 0.4123, 0.5165, 0.6963], ["O", 0.4092, 0.2422, 0.91], ["Hf", 0.9115, 0.7182, 0.6008], ["Al", 0.948, 0.3221, 0.1117], ["Hf", 0.3277, 0.1202, 0.0158], ["O", 0.1515, 0.7218, 0.366], ["O", 0.0755, 0.3792, 0.5482], ["O", 0.8383, 0.3126, 0.4511], ["O", 0.9896, 0.0404, 0.6274], ["Hf", 0.6836, 0.9454, 0.3514], ["Al", 0.579, 0.1369, 0.2136], ["O", 0.9522, 0.2224, 0.9953], ["Hf", 0.2587, 0.3306, 0.511], ["Hf", 0.2284, 0.9041, 0.9035], ["O", 0.2018, 0.2841, 0.3526], ["Al", 0.098, 0.8438, 0.4534], ["O", 0.3783, 0.8081, 0.4217], ["O", 0.9234, 0.2443, 0.2474], ["O", 0.3197, 0.3503, 0.7332], ["Hf", 0.0251, 0.3408, 0.3759], ["O", 0.6612, 0.671, 0.8232], ["O", 0.6605, 0.1443, 0.5367], ["O", 0.2635, 0.4544, 0.9806], ["Hf", 0.3501, 0.8818, 0.577], ["Al", 0.6262, 0.7531, 0.5514], ["O", 0.868, 0.8253, 0.7406], ["O", 0.0292, 0.9408, 0.3501], ["Al", 0.954, 0.0831, 0.299], ["O", 0.9672, 0.7237, 0.1868], ["O", 0.541, 0.6188, 0.62], ["O", 0.8509, 0.6637, 0.9484], ["Hf", 0.804, 0.734, 0.1068], ["Al", 0.5142, 0.1466, 0.4851], ["Hf", 0.6281, 0.009, 0.6699], ["Al", 0.6741, 0.5607, 0.701], ["Al", 0.113, 0.0843, 0.5443], ["Al", 0.9644, 0.9515, 0.7542], ["O", 0.9319, 0.491, 0.3349], ["O", 0.0679, 0.3827, 0.8242], ["O", 0.7454, 0.6598, 0.5911], ["O", 0.7017, 0.909, 0.5386], ["Al", 0.276, 0.6106, 0.0098], ["O", 0.2788, 0.7061, 0.5876], ["O", 0.6799, 0.1363, 0.9301], ["Hf", 0.8385, 0.1854, 0.847], ["O", 0.5831, 0.4376, 0.0035], ["O", 0.186, 0.4973, 0.3575], ["O", 0.4109, 0.663, 0.074], ["O", 0.018, 0.158, 0.4374], ["Al", 0.4868, 0.7626, 0.3238], ["O", 0.4456, 0.041, 0.5897], ["O", 0.3237, 0.0497, 0.8369], ["O", 0.2021, 0.959, 0.5073], ["O", 0.6824, 0.0254, 0.1759], ["Hf", 0.1662, 0.7086, 0.7302], ["O", 0.822, 0.0519, 0.3848], ["O", 0.1967, 0.5864, 0.1434], ["Hf", 0.632, 0.9887, 0.009], ["O", 0.9306, 0.0322, 0.8853], ["O", 0.6155, 0.7742, 0.4], ["O", 0.5021, 0.8641, 0.9612], ["O", 0.5224, 0.8383, 0.6417], ["O", 0.0871, 0.8712, 0.8082], ["O", 0.8301, 0.4262, 0.1052]]}, "structure_after_r2scan": {"lattice_angstrom": [[11.908, 0.072, 0.12], [0.072, 11.092, 0.052], [0.12, 0.052, 10.848]], "sites_fractional": [["O", 0.2221, 0.1993, 0.6119], ["O", 0.8982, 0.2655, 0.7165], ["O", 0.4216, 0.593, 0.8037], ["O", 0.7368, 0.8476, 0.0071], ["Hf", 0.9675, 0.4323, 0.7197], ["Hf", 0.7729, 0.3814, 0.2927], ["Al", 0.4101, 0.7983, 0.0582], ["Hf", 0.7401, 0.4889, 0.9614], ["O", 0.6764, 0.2565, 0.23], ["O", 0.3393, 0.5168, 0.5191], ["O", 0.8098, 0.8516, 0.254], ["Hf", 0.5057, 0.7443, 0.7793], ["O", 0.4104, 0.392, 0.2004], ["O", 0.5427, 0.1467, 0.7577], ["O", 0.3496, 0.9531, 0.0467], ["Hf", 0.2474, 0.3754, 0.1865], ["Al", 0.7622, 0.7691, 0.8532], ["O", 0.7745, 0.0838, 0.6889], ["O", 0.2697, 0.7512, 0.004], ["Al", 0.2083, 0.447, 0.8512], ["O", 0.4473, 0.6244, 0.3076], ["Al", 0.9604, 0.8587, 0.2553], ["O", 0.4572, 0.1588, 0.3261], ["Hf", 0.5766, 0.2508, 0.9202], ["O", 0.5051, 0.1411, 0.0652], ["O", 0.7412, 0.3075, 0.9056], ["Hf", 0.2886, 0.6416, 0.3865], ["O", 0.812, 0.4885, 0.7763], ["O", 0.5941, 0.4163, 0.7246], ["O", 0.0263, 0.8397, 0.5895], ["O", 0.2254, 0.222, 0.1085], ["O", 0.1489, 0.0277, 0.9868], ["O", 0.9908, 0.6071, 0.6462], ["Al", 0.0084, 0.0576, 0.0161], ["O", 0.6582, 0.8705, 0.7827], ["O", 0.5077, 0.843, 0.1684], ["O", 0.6451, 0.4834, 0.3164], ["O", 0.4305, 0.2918, 0.5621], ["O", 0.0704, 0.4229, 0.1782], ["Hf", 0.5315, 0.5107, 0.1783], ["Hf", 0.0543, 0.611, 0.274], ["Hf", 0.3687, 0.1958, 0.7215], ["O", 0.9629, 0.0061, 0.1619], ["Hf", 0.8791, 0.1639, 0.5602], ["O", 0.9565, 0.732, 0.391], ["O", 0.1919, 0.5922, 0.7962], ["O", 0.6814, 0.6031, 0.1107], ["O", 0.3383, 0.8303, 0.7471], ["Hf", 0.4484, 0.4837, 0.6668], ["O", 0.4022, 0.2594, 0.8971], ["Hf", 0.8855, 0.7381, 0.5616], ["Al", 0.9656, 0.3282, 0.1057], ["Hf", 0.328, 0.1267, 0.0094], ["O", 0.1607, 0.7551, 0.3268], ["O", 0.066, 0.3755, 0.5714], ["O", 0.8502, 0.3163, 0.4588], ["O", 0.006, 0.0587, 0.6508], ["Hf", 0.7125, 0.9547, 0.3686], ["Al", 0.5634, 0.1615, 0.2188], ["O", 0.9531, 0.2093, 0.9971], ["Hf", 0.2363, 0.3708, 0.5317], ["Hf", 0.2393, 0.901, 0.8987], ["O", 0.2019, 0.3121, 0.3626], ["Al", 0.1162, 0.8527, 0.4512], ["O", 0.3792, 0.8149, 0.4054], ["O", 0.9519, 0.2443, 0.2475], ["O", 0.2968, 0.3826, 0.7288], ["Hf", 0.0224, 0.3597, 0.3838], ["O", 0.6585, 0.6444, 0.8283], ["O", 0.6168, 0.0749, 0.4891], ["O", 0.2564, 0.46, 0.0013], ["Hf", 0.3515, 0.8904, 0.5694], ["Al", 0.6362, 0.7418, 0.5363], ["O", 0.873, 0.8103, 0.7466], ["O", 0.0351, 0.9506, 0.358], ["Al", 0.9695, 0.0907, 0.3079], ["O", 0.9766, 0.7298, 0.1529], ["O", 0.5496, 0.6263, 0.6125], ["O", 0.8411, 0.6541, 0.9506], ["Hf", 0.8038, 0.7197, 0.1154], ["Al", 0.4825, 0.1596, 0.4785], ["Hf", 0.6227, 0.0075, 0.6697], ["Al", 0.687, 0.5411, 0.6989], ["Al", 0.1246, 0.0986, 0.5573], ["Al", 0.9774, 0.9265, 0.7474], ["O", 0.9208, 0.4982, 0.3289], ["O", 0.0678, 0.3986, 0.8519], ["O", 0.7493, 0.6297, 0.5759], ["O", 0.749, 0.8618, 0.536], ["Al", 0.2944, 0.6017, 0.0521], ["O", 0.2253, 0.7407, 0.5476], ["O", 0.6837, 0.0911, 0.9376], ["Hf", 0.8325, 0.1623, 0.8588], ["O", 0.5842, 0.4165, 0.0136], ["O", 0.1401, 0.5244, 0.4134], ["O", 0.4367, 0.6343, 0.0718], ["O", 0.0328, 0.1691, 0.4467], ["Al", 0.4929, 0.7738, 0.31], ["O", 0.4146, 0.0577, 0.5871], ["O", 0.3047, 0.0634, 0.8294], ["O", 0.2038, 0.9712, 0.5144], ["O", 0.6393, 0.0188, 0.2116], ["Hf", 0.1248, 0.7072, 0.6929], ["O", 0.8412, 0.0664, 0.4003], ["O", 0.2353, 0.5783, 0.2056], ["Hf", 0.6047, 0.9566, 0.0381], ["O", 0.9319, 0.0083, 0.8854], ["O", 0.6168, 0.7909, 0.3832], ["O", 0.5032, 0.8403, 0.9357], ["O", 0.5263, 0.849, 0.61], ["O", 0.101, 0.8503, 0.8082], ["O", 0.8402, 0.4191, 0.1033]]}, "run_times": ["r²SCAN and HSE06 on the channel's crystal in our DFT code (4 atoms): 11 s on 16 vCPUs (Intel Xeon).", "melt, quench and vibrations of the glass with PET-MAD, 6 runs (112 atoms): 1,629 to 2,533 s each on 4 vCPUs (AMD EPYC).", "r²SCAN relaxation of the glass in our DFT code, 6 runs (112 atoms): 223 to 724 s each on 16 vCPUs (AMD EPYC, Intel Xeon).", "levels of the glass in our DFT code, once with HSE06 and twice with dielectric-dependent PBE0, 6 runs (112 atoms): 414 to 774 s each on 16 vCPUs (AMD EPYC, Intel Xeon).", "melt and quench of the insulator on the channel with PET-MAD, 10 runs (289 atoms): 720 to 1,611 s each on 16 vCPUs (AMD EPYC, Intel Xeon).", "r²SCAN relaxation of the stack in our DFT code, 10 runs (379 atoms): 372 to 652 s each on 16 vCPUs (AMD EPYC, Intel Xeon)."]}